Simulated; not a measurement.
{"material": "amorphous SiO₂/largely crystalline HfO₂ with an oxide layer of 75% In and 25% Sr", "family": "dipole layers between amorphous silica and largely crystalline hafnia", "design": {"dopant": "In", "codopant": "Sr", "share": 25}, "added_cations_1e14_per_cm2": {"In": 5.44, "Sr": 1.81}, "method": "Learned potentials made this structure. NEP89 quenched the two films, and PET-MAD relaxed them, and then, with every mass set to 25 u, melted the middle of the stack at 5000 K, held it at 3200 K for 4.5 ps, cooled it to 1400 K in 9 ps and then to 100 K, and relaxed it. r²SCAN at 500 eV (PAW, Γ point, dipole correction) then relaxed it for up to 12 steps, towards 0.12 eV/Å. Atoms tagged 0 stayed where the potentials put them, and those tagged 2 moved as one body. The undoped stacks' and crystalline oxides' values were calculated beforehand in the DFT code, with the same PAW files. A threshold shift is the vacuum step of a blank, which is the same stack with a layer of HfO₂, less this stack's.", "check_against_measurements": "This method missed its check: for six elements, differences between mean shifts were 0.32 V off, where 0.25 was allowed and predicting no change gives 0.44. That supports a large change's direction, and not its size. The other quantities are unchecked. No measured shift was compared for In. Measured with Sr alone, in other stacks: the most negative of five caps of unknown dose (Kirsch et al., Applied Physics Letters, 2008), whose shifts were 0.25 to 0.6 V in size (Sivasubramani et al., VLSI Symposium 2007).", "limits": "There is no silicon channel, gate metal or fixed charge, and the layer was put at the interface by hand. The potentials have no explicit long-range electrostatics. PET-MAD's energies favour large dipoles more than r²SCAN's do, so it probably exaggerates differences between layers. The slab's free faces can set its gap. The melt's height is fixed by an assumed volume for each oxide, which the added thickness mostly repeats.", "note": "This is one small glass. Its step scatters from glass to glass by 0.6 to 1.2 V, depending on the layer, so only the mean of many is a prediction. A state's shares are as the DFT code divides it among the atoms, and another division would give other shares.", "zero_of_the_shifts": "The blank only adds HfO₂ to HfO₂, which should shift nothing, yet its vacuum step lies 0.26 ± 0.05 V from that of the stack with no layer, for an unknown cause. So the zero of these shifts is unsure by about that much, and those from the blank were mostly more negative than the measured ones.", "threshold_shift_of_all_cells_V": {"mean": -0.549, "standard_error": 0.076, "cells": 127, "mean_from_the_stack_with_no_layer": -0.278}, "r2SCAN": {"vacuum_step_hafnia_less_silica_eV": -0.912, "slab_gap_eV": 3.437, "highest_filled_state_shares": {"O": 0.94, "Si": 0.01, "Hf": 0.02, "In": 0.02, "Sr": 0.0}, "lowest_empty_state_shares": {"O": 0.55, "Si": 0.06, "Hf": 0.02, "In": 0.36, "Sr": 0.02}, "threshold_shift_V": -0.715, "largest_force_left_eV_per_angstrom": 0.084, "dopants": {"In": {"effective_coordination_number": 4.47, "oxygen_bond_angstrom": 2.097, "share_of_its_oxygens_on_Si": 0.59, "share_of_its_oxygens_on_Hf": 0.45}, "Sr": {"effective_coordination_number": 4.28, "oxygen_bond_angstrom": 2.475, "share_of_its_oxygens_on_Si": 0.8, "share_of_its_oxygens_on_Hf": 0.6}}, "Si_O_Si_bridges": 38, "oxygens_on_one_Si": 20, "O_O_bonds": 0}, "structure_from_the_learned_potentials": {"cell_angstrom": [10.5, 10.5, 29.0], "elements": "O O O Si O Si Si Si O O O O O O Si O Si Si O O O O O O Si O Si O O Si Si Si O Si O O O Si Si O O O O O O O O Si O O O Si O Si O O O O O O Si O Si O Si O Si O Si O Si O O O O O O O Hf O O O O O O Hf Hf Hf O Hf O Hf O O Hf O O O O O O O O O O Hf O O Hf O O O O Hf O Hf Hf O O O O Hf O Hf O O Hf O O O Hf Hf O O Hf Hf Hf Hf O Hf Hf O O Hf In O O O O In Sr O O O O In In Sr O In O O In", "tags": "1010001111111110011110001100010101011111001110111010111000000010011100001121121121221222111112221212112112221122111122222121122111112122222122211111111111111111111", "positions_angstrom": [[4.754, 5.548, 10.304], [4.009, 0.845, 5.705], [1.896, 7.337, 16.701], [4.506, 9.771, 5.82], [3.148, 3.468, 6.173], [2.521, 4.906, 6.769], [3.365, 5.024, 9.735], [9.313, 2.949, 9.185], [6.491, 8.976, 14.442], [10.314, 5.827, 12.055], [1.858, 3.744, 13.233], [1.063, 1.331, 16.496], [2.413, 6.044, 10.614], [4.01, 8.554, 15.01], [5.097, 2.67, 16.441], [4.399, 2.02, 8.066], [7.486, 9.611, 6.012], [4.252, 2.248, 9.683], [6.645, 4.483, 12.033], [3.856, 0.868, 10.461], [8.19, 3.002, 10.341], [7.993, 0.663, 5.87], [10.472, 0.589, 6.255], [8.596, 8.468, 5.598], [6.859, 3.854, 10.534], [9.835, 8.057, 10.307], [9.773, 7.464, 6.153], [3.448, 8.718, 5.109], [9.188, 4.302, 8.283], [6.199, 5.965, 12.594], [3.411, 1.947, 6.768], [10.229, 7.432, 11.797], [0.634, 7.739, 5.264], [10.371, 0.485, 15.65], [2.069, 1.305, 7.426], [6.431, 3.553, 16.567], [3.007, 0.516, 14.592], [4.662, 10.009, 10.929], [2.375, 7.727, 10.741], [0.268, 2.906, 9.862], [2.666, 6.396, 6.061], [0.243, 10.16, 8.65], [9.22, 8.081, 12.839], [3.152, 3.442, 10.073], [1.35, 7.901, 12.002], [9.349, 5.873, 6.081], [5.795, 9.779, 9.774], [2.68, 5.874, 16.771], [1.719, 8.141, 9.343], [8.902, 1.745, 8.149], [5.66, 2.829, 10.195], [9.834, 4.478, 6.794], [7.037, 5.154, 9.524], [9.002, 1.913, 13.522], [8.289, 0.749, 12.7], [1.863, 9.152, 6.949], [10.144, 7.732, 7.73], [6.03, 9.548, 5.239], [9.42, 3.087, 5.989], [0.948, 4.583, 6.943], [9.185, 1.55, 6.549], [3.348, 5.159, 8.126], [6.071, 6.387, 9.905], [7.209, 9.273, 7.575], [2.166, 7.961, 5.835], [1.903, 2.811, 18.681], [0.182, 8.551, 9.009], [5.659, 1.11, 16.104], [1.078, 0.036, 7.311], [4.611, 9.432, 7.418], [5.838, 8.989, 8.373], [5.655, 7.423, 8.761], [9.529, 4.168, 16.516], [6.682, 7.4, 16.673], [1.589, 4.304, 23.838], [5.148, 6.204, 18.488], [7.058, 6.293, 13.921], [4.028, 0.795, 23.888], [0.905, 0.945, 18.6], [8.109, 2.62, 14.674], [1.624, 2.557, 21.882], [7.494, 2.002, 18.634], [1.588, 0.804, 23.835], [6.841, 7.798, 23.839], [10.342, 7.822, 20.3], [5.466, 4.298, 22.365], [0.218, 4.3, 22.363], [8.134, 6.047, 23.463], [9.915, 2.531, 18.321], [8.744, 2.747, 19.976], [2.161, 9.746, 18.022], [3.851, 6.13, 19.845], [3.955, 3.158, 15.461], [4.031, 4.297, 23.889], [5.466, 0.796, 22.366], [9.279, 0.8, 23.891], [10.423, 1.319, 14.215], [1.626, 9.548, 21.881], [4.547, 2.339, 18.008], [9.282, 4.299, 23.889], [4.942, 0.804, 20.204], [4.997, 7.912, 20.333], [9.597, 2.551, 22.073], [8.973, 0.758, 16.372], [7.904, 7.521, 19.651], [8.132, 9.546, 23.464], [9.602, 9.552, 22.075], [4.349, 2.546, 22.075], [8.921, 9.406, 19.906], [7.874, 4.49, 19.715], [6.876, 6.049, 21.88], [9.6, 6.049, 22.07], [4.792, 9.379, 18.169], [5.55, 7.209, 15.109], [7.34, 9.737, 18.816], [0.556, 4.246, 17.885], [8.131, 2.548, 23.466], [4.351, 9.546, 22.073], [6.877, 9.543, 21.882], [6.841, 4.301, 23.836], [1.59, 7.797, 23.832], [0.968, 7.944, 18.455], [1.627, 6.045, 21.877], [8.247, 2.646, 16.708], [10.391, 4.256, 20.227], [4.351, 6.046, 22.073], [0.215, 0.802, 22.366], [9.946, 0.805, 20.253], [2.403, 0.735, 19.982], [4.35, 4.236, 20.353], [3.593, 9.553, 19.757], [3.601, 2.463, 19.776], [9.282, 7.797, 23.885], [10.209, 9.541, 18.404], [0.218, 7.798, 22.361], [5.469, 7.796, 22.366], [2.882, 6.046, 23.461], [2.881, 2.548, 23.464], [4.031, 7.796, 23.889], [9.119, 5.967, 19.945], [2.882, 9.545, 23.463], [6.874, 2.547, 21.883], [6.838, 0.797, 23.836], [6.247, 7.876, 18.5], [7.639, 9.361, 12.843], [9.471, 3.203, 12.697], [10.313, 6.157, 18.306], [2.521, 5.464, 18.361], [2.518, 7.799, 19.709], [5.98, 0.656, 18.242], [2.512, 5.973, 13.714], [6.556, 7.032, 11.335], [4.733, 6.275, 13.16], [0.376, 9.474, 15.503], [3.685, 8.658, 10.968], [2.39, 9.423, 15.893], [2.165, 2.402, 14.789], [9.001, 5.018, 14.264], [3.992, 6.014, 15.882], [4.978, 10.411, 14.432], [1.638, 4.752, 16.149], [5.461, 10.193, 12.311], [0.582, 3.809, 11.638]]}, "structure_after_r2SCAN": {"cell_angstrom": [10.5, 10.5, 29.0], "elements": "O O O Si O Si Si Si O O O O O O Si O Si Si O O O O O O Si O Si O O Si Si Si O Si O O O Si Si O O O O O O O O Si O O O Si O Si O O O O O O Si O Si O Si O Si O Si O Si O O O O O O O Hf O O O O O O Hf Hf Hf O Hf O Hf O O Hf O O O O O O O O O O Hf O O Hf O O O O Hf O Hf Hf O O O O Hf O Hf O O Hf O O O Hf Hf O O Hf Hf Hf Hf O Hf Hf O O Hf In O O O O In Sr O O O O In In Sr O In O O In", "tags": "1010001111111110011110001100010101011111001110111010111000000010011100001121121121221222111112221212112112221122111122222121122111112122222122211111111111111111111", "positions_angstrom": [[4.73, 5.544, 10.295], [4.009, 0.845, 5.705], [1.609, 7.22, 16.675], [4.506, 9.771, 5.82], [3.148, 3.468, 6.173], [2.521, 4.906, 6.769], [3.346, 5.013, 9.732], [9.298, 2.943, 9.175], [6.298, 8.859, 14.43], [10.306, 5.8, 12.066], [1.779, 3.58, 13.164], [0.816, 1.201, 16.53], [2.386, 6.027, 10.604], [3.836, 8.454, 15.04], [4.822, 2.543, 16.426], [4.399, 2.02, 8.066], [7.486, 9.611, 6.012], [4.236, 2.235, 9.68], [6.617, 4.451, 12.028], [3.82, 0.848, 10.428], [8.181, 3.0, 10.333], [7.993, 0.663, 5.87], [10.472, 0.589, 6.255], [8.596, 8.468, 5.598], [6.838, 3.835, 10.527], [9.822, 8.033, 10.301], [9.773, 7.464, 6.153], [3.448, 8.718, 5.109], [9.188, 4.302, 8.283], [6.152, 5.917, 12.606], [3.411, 1.947, 6.768], [10.196, 7.408, 11.798], [0.634, 7.739, 5.264], [10.149, 0.381, 15.643], [2.069, 1.305, 7.426], [6.156, 3.428, 16.539], [2.77, 0.364, 14.569], [4.622, 9.994, 10.914], [2.345, 7.708, 10.739], [0.253, 2.869, 9.841], [2.666, 6.396, 6.061], [0.243, 10.16, 8.65], [9.156, 8.039, 12.823], [3.143, 3.431, 10.062], [1.316, 7.884, 11.997], [9.349, 5.873, 6.081], [5.78, 9.771, 9.78], [2.388, 5.751, 16.703], [1.702, 8.127, 9.338], [8.902, 1.745, 8.149], [5.648, 2.798, 10.198], [9.834, 4.478, 6.794], [7.005, 5.138, 9.52], [8.859, 1.872, 13.507], [8.208, 0.671, 12.683], [1.863, 9.152, 6.949], [10.144, 7.732, 7.73], [6.03, 9.548, 5.239], [9.42, 3.087, 5.989], [0.948, 4.583, 6.943], [9.185, 1.55, 6.549], [3.348, 5.159, 8.126], [6.05, 6.378, 9.91], [7.209, 9.273, 7.575], [2.166, 7.961, 5.835], [1.604, 2.678, 18.694], [0.17, 8.551, 9.015], [5.397, 0.99, 16.08], [1.078, 0.036, 7.311], [4.611, 9.432, 7.418], [5.838, 8.989, 8.373], [5.655, 7.423, 8.761], [9.238, 4.049, 16.534], [6.436, 7.273, 16.698], [1.161, 4.151, 23.828], [4.824, 6.061, 18.457], [6.968, 6.232, 13.959], [3.6, 0.642, 23.878], [0.592, 0.806, 18.614], [7.914, 2.562, 14.628], [1.196, 2.404, 21.871], [7.201, 1.839, 18.588], [1.16, 0.651, 23.824], [6.413, 7.645, 23.829], [10.0, 7.674, 20.273], [5.038, 4.145, 22.355], [-0.211, 4.148, 22.352], [7.706, 5.894, 23.452], [9.62, 2.388, 18.304], [8.418, 2.602, 19.941], [1.852, 9.601, 18.024], [3.526, 5.974, 19.803], [3.681, 3.042, 15.448], [3.603, 4.144, 23.879], [5.037, 0.643, 22.356], [8.85, 0.647, 23.88], [10.267, 1.291, 14.247], [1.198, 9.396, 21.87], [4.252, 2.202, 17.982], [8.853, 4.146, 23.878], [4.615, 0.645, 20.18], [4.642, 7.768, 20.31], [9.169, 2.399, 22.062], [8.716, 0.635, 16.303], [7.568, 7.368, 19.655], [7.704, 9.394, 23.454], [9.174, 9.399, 22.065], [3.921, 2.394, 22.065], [8.598, 9.255, 19.882], [7.55, 4.343, 19.679], [6.448, 5.896, 21.869], [9.172, 5.896, 22.059], [4.474, 9.232, 18.146], [5.357, 7.095, 15.108], [7.02, 9.592, 18.812], [0.28, 4.105, 17.86], [7.703, 2.396, 23.455], [3.922, 9.393, 22.062], [6.449, 9.39, 21.871], [6.412, 4.148, 23.825], [1.162, 7.644, 23.822], [0.644, 7.803, 18.433], [1.198, 5.892, 21.866], [7.964, 2.516, 16.667], [10.047, 4.112, 20.218], [3.923, 5.894, 22.062], [-0.214, 0.649, 22.355], [9.606, 0.659, 20.243], [2.081, 0.591, 19.994], [4.025, 4.088, 20.325], [3.258, 9.401, 19.732], [3.298, 2.31, 19.756], [8.854, 7.644, 23.875], [9.891, 9.402, 18.388], [-0.211, 7.645, 22.35], [5.041, 7.643, 22.355], [2.453, 5.893, 23.451], [2.452, 2.395, 23.453], [3.602, 7.643, 23.879], [8.798, 5.814, 19.908], [2.454, 9.392, 23.453], [6.446, 2.394, 21.872], [6.409, 0.644, 23.825], [5.922, 7.735, 18.507], [7.553, 9.293, 12.929], [9.362, 3.17, 12.713], [10.034, 6.007, 18.293], [2.23, 5.312, 18.29], [2.176, 7.638, 19.692], [5.671, 0.51, 18.22], [2.418, 5.798, 13.622], [6.516, 6.998, 11.36], [4.658, 6.177, 13.132], [0.147, 9.375, 15.455], [3.66, 8.633, 10.948], [2.162, 9.282, 15.891], [1.928, 2.244, 14.744], [8.942, 4.982, 14.31], [3.716, 5.91, 15.827], [4.76, 10.294, 14.404], [1.329, 4.645, 16.074], [5.354, 10.193, 12.325], [0.463, 3.749, 11.633]]}, "run_times": ["melt and quench of 2 cells with the learned potential PET-MAD, 64 runs (163 atoms): 2,027 to 4,912 s each on 4 vCPUs (AMD EPYC, Intel Xeon).", "r²SCAN relaxation, 127 runs (163 atoms): 136 to 1,043 s each on 16 vCPUs (AMD EPYC, Intel Xeon).", "HSE06 single point, 4 runs (163 atoms): 420 to 833 s each on 16 vCPUs (AMD EPYC, Intel Xeon)."]}